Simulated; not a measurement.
{"material": "amorphous Zr₅₄Si₄₆ oxynitride with 13% N", "family": "amorphous high-κ oxides", "design": {"base": "Zr", "second": "Si", "second_percent": 46, "third": null, "third_percent": 0, "fourth": null, "fourth_percent": 0, "nitrogen": 13}, "nominal_atomic_percent": {"N": 8.48, "O": 56.77, "Si": 15.98, "Zr": 18.76}, "method": "The learned potential PET-MAD-S 1.6 cooled 6 melts of about 98 atoms (starting temperature 3700 to 4400 K) at 82 to 97 K/ps, with its pressure corrected to DFT's, to 45% of their starting temperature, and then to 300 K in a few ps. r²SCAN+rVV10 then relaxed each glass's atoms and volume at 0 K. Springs kept the hot anions from pairing. So fast a quench leaves more disorder than a real glass has, and the composition may really crystallise or unmix. VASP then calculated the cells in r²SCAN+rVV10 at one k-point, without spin. A cell counts as relaxed if no force is over 0.15 eV/Å. A learned potential proposes how the ions follow a strain or a field, and directions in which it slides are pinned. That can leave one cell's modulus a fifth too high. The moduli are Voigt's averages, an upper bound. Neighbours are counted within 1.32 times the cation's usual distance to its three nearest anions, and their means are over the cations. The mean bond length averages each kind of bond's median. The formation energy is from the elements' crystals and molecules, whose runs had their own cutoff and k-meshes, with no correction. The electrons' responses are plain r²SCAN's. The spectrum is of independent electrons on a finer mesh, with the empty bands raised by HSE06's shift. Tauc's line is fitted where α is 30,000 to 200,000 per cm, and no gap is given where it ends well below the cells' lowest transitions. The index is at 633 nm, from ε∞ in a finite field, with that spectrum's dispersion.", "check_against_measurements": {"summary": "Against measurements on dense films and bulk glasses of oxides and oxynitrides, this method's mean error, and its root-mean-square error in a change, were: density 1% low and 5% (45 cases); Young's modulus 18% low and 21% (29 cases); index 1% high and 3% (34 cases); dielectric constant κ 3% low and 37% (76 cases); Tauc gap 13% low and 23% (31 cases, and 1 with no value). Over amorphous materials of all sorts, they were 1% high and 2% for 50 bond lengths, and 1% high and 13% for 53 coordination numbers. No formation energy or thermal conductivity was compared.", "properties": {"density": {"bar": "met", "least_change_taken_as_resolved": "12%"}, "Young's modulus": {"bar": "missed, with an error in a change of 21% (23% among films), against a bar of 11% and 64% for predicting no change", "least_change_taken_as_resolved": "26%"}, "refractive index": {"bar": "missed, with an error in a change of 4.1% among films, against a bar of 3.5% and 19% for predicting no change", "least_change_taken_as_resolved": "7%"}, "dielectric constant κ": {"bar": "missed, with an error in a change of 37% (45% among films), against a bar of 15% and 90% for predicting no change", "least_change_taken_as_resolved": "57%"}, "Tauc gap": {"bar": "missed, with an error in a change of 23%, against a bar of 9% and 39% for predicting no change", "least_change_taken_as_resolved": "26%"}, "mean bond length": {"bar": "missed, with an error in a change of 2.7% among films, against a bar of 2% and 22% for predicting no change", "least_change_taken_as_resolved": "4%"}, "mean coordination number": {"bar": "missed, with an error in a change of 13% (15% among films), against a bar of 10% and 69% for predicting no change", "least_change_taken_as_resolved": "17%"}}}, "known_limit": "In the comparison with measurements, five of nine films with much La or Zr had a calculated κ of 1.6 to 1.8 times the measured one, though two of LaLuO₃ had a third too little. So a rise in κ that comes from adding either may not be real.", "density_g_per_cm3": {"mean": 4.129, "standard_error": 0.05, "cells": 6}, "youngs_modulus_gpa": {"mean": 106.03, "standard_error": 3.813, "cells": 6}, "refractive_index": {"mean": 1.971, "standard_error": 0.018, "cells": 4}, "static_dielectric_constant": {"mean": 13.776, "standard_error": 0.905, "cells": 4}, "tauc_gap_ev": {"mean": 4.378, "standard_error": 0.163, "cells": 4}, "mean_coordination": {"mean": 5.108, "standard_error": 0.028, "cells": 6}, "mean_bond_length_angstrom": {"mean": 1.955, "standard_error": 0.004, "cells": 6}, "formation_energy_ev_per_atom": {"mean": -3.029, "standard_error": 0.005, "cells": 6}, "reuss_lower_bound_on_youngs_modulus_gpa": 91.115, "neighbours": {"N": {"Si": {"number": 1.58, "median_distance_angstrom": 1.709}, "Zr": {"number": 1.66, "median_distance_angstrom": 2.153}}, "O": {"Si": {"number": 0.898, "median_distance_angstrom": 1.633}, "Zr": {"number": 1.745, "median_distance_angstrom": 2.126}}, "Si": {"N": {"number": 0.84, "median_distance_angstrom": 1.709}, "O": {"number": 3.181, "median_distance_angstrom": 1.633}}, "Zr": {"N": {"number": 0.755, "median_distance_angstrom": 2.153}, "O": {"number": 5.282, "median_distance_angstrom": 2.126}}}, "spectrum": {"note": "Near and below the gap it includes the defect states that so fast a quench leaves.", "photon_energy_ev": [3.4, 3.9, 4.4, 4.9, 5.4, 5.9, 6.4, 6.9, 7.4], "epsilon_2": [0.0, 0.001, 0.032, 0.261, 0.624, 1.385, 2.329, 3.087, 3.656]}, "notes_on_the_results": {"remarks": ["HSE06's highest filled and lowest empty levels at Γ, which may be a defect's, lie 4.44, 4.55, 3.80, 4.11 eV apart in the cells. It puts the six levels on each side of the gap 1.04 eV further apart, on average, than r²SCAN does.", "Tauc's line is fitted to the cells' mean r²SCAN spectrum of independent electrons, raised by that much, where α is 30,000 to 200,000 cm⁻¹. α first reaches 10,000 cm⁻¹ at 4.60 eV and 100,000 cm⁻¹ at 5.60 eV.", "The cells' own indices are 1.935, 1.946, 1.998, 2.003, and those cells' mean density is 4.165 g/cm³."]}, "run_times": ["melt and quench on the learned potential PET-MAD-S 1.6 (with VASP's single points, to correct its pressure), 6 runs (95 to 106 atoms): 4,956 to 6,791 s each on 4 vCPUs (AMD EPYC).", "r²SCAN+rVV10 relaxation in VASP, 6 runs (95 to 106 atoms): 185 to 439 s each on 16 vCPUs (AMD EPYC, Intel Xeon).", "r²SCAN response to a field in VASP, 4 runs (95 to 98 atoms): 809 to 1,829 s each on 16 vCPUs (AMD EPYC, Intel Xeon).", "r²SCAN+rVV10 force constants in VASP, 4 runs (95 to 98 atoms): 314 to 504 s each on 16 vCPUs (AMD EPYC, Intel Xeon).", "r²SCAN+rVV10 elastic constants in VASP, 6 runs (95 to 106 atoms): 431 to 699 s each on 16 vCPUs (AMD EPYC, Intel Xeon).", "HSE06 levels in VASP, 4 runs (95 to 98 atoms): 116 to 235 s each on 16 vCPUs (AMD EPYC).", "r²SCAN optical spectrum in VASP, 4 runs (95 to 98 atoms): 285 to 632 s each on 16 vCPUs (AMD EPYC, Intel Xeon)."]}